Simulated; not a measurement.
{"formula": "K6Zn3F14", "space_group": "P3", "property": "relaxed structure and formation energy", "method": {"name": "r²SCAN", "program": "dft", "known_error": "On oxides and halides in our tests, it missed measured formation enthalpies by 0.07 eV per atom and volumes by 1% on average. Its competing phases and elements may have used any of our builds. Put on one zero, their energies agreed within 0.13 meV per atom in nine of ten, but about one magnetic run in fifty ended in another state."}, "notes": ["A learned potential took the relaxation's first steps, and DFT finished it. No distortion of lower symmetry was looked for, except any that an order of spins or orbitals brings, so the crystal may be unstable against one.", "The hull is built from a list of measured and predicted phases of these elements, in the same method. Most of those were relaxed by a learned potential and then loosely by DFT, which in a few left the potential's cell as it was.", "A label such as K1 counts that element's sites, in the structure's order.", "The formation energy is relative to bcc K, hcp Zn and F₂ molecules.", "Our list of phases has no other structure of this formula, so none was compared.", "r²SCAN can choose the wrong magnetic order, or give one to a crystal that really has none."], "caution": "Some of these results are doubtful; see the notes after them.", "values": {"formation_energy_eV_per_atom": -2.575, "energy_above_hull_meV_per_atom": 76, "cohesive_energy_eV_per_atom": 3.52, "band_gap_eV": 0.06, "gap_is_direct": false, "least_direct_gap_eV": 0.07, "density_g_per_cm3": 2.86, "volume_Å3_per_atom": 17.59, "magnetic_order": "ferromagnetic", "kind_of_order_is_decided_in_this_method": false, "net_moment_μB_per_formula_unit": 2.0, "dimensions_of_bonding": 3, "is_polar": true, "nearest_neighbours_Å": {"Zn–F": 1.87, "K–F": 2.58}, "neighbours": {"K1": "8 F at 2.58 to 3.14 Å", "K2": "7 F at 2.60 to 2.76 Å", "Zn1 and Zn2": "4 F at 1.87 to 1.90 Å [ZnF₄ tetrahedron, angles 104 to 114°]", "Zn3": "6 F at 1.90 Å [ZnF₆ octahedron]", "F1, F2, F3, F4 and F5": "1 Zn at 1.87 to 1.90 Å and 3 K at 2.58 to 2.74 Å", "F6": "1 Zn at 1.90 Å and 4 K at 2.73 to 3.14 Å"}, "shortest_distances_of_other_pairs_Å": {"K–Zn": 3.36, "K–K": 3.99}, "lowest_mixture_of_other_formulas": [{"formula": "K2ZnF5", "space_group": "Pnma", "share_of_atoms": 0.696, "formation_energy_eV_per_atom": -2.552, "structure_is_by_analogy": true}, {"formula": "K2ZnF4", "space_group": "I4/mmm", "share_of_atoms": 0.304, "formation_energy_eV_per_atom": -2.874, "structure_is_from": "the Materials Project"}], "energy_above_that_mixture_meV_per_atom": 76}, "structure": {"cell": {"a": 9.272, "c": 5.434}, "sites": [["K", "3d", 0.0394, 0.4587, 0], ["K", "3d", 0.2809, 0.2143, 0.4782], ["Zn", "1a", 0, 0, 0.0326], ["Zn", "1b", "1/3", "2/3", 0.559], ["Zn", "1c", "2/3", "1/3", 0.6846], ["F", "1a", 0, 0, 0.6889], ["F", "1b", "1/3", "2/3", 0.214], ["F", "3d", 0.0496, 0.2058, 0.1771], ["F", "3d", 0.1885, 0.7319, 0.6993], ["F", "3d", 0.4756, 0.2695, 0.8836], ["F", "3d", 0.5355, 0.1413, 0.4896]], "relaxed_in": "r²SCAN", "before_relaxation": {"source": "a calculated one from the Alexandria database", "space_group": "P3", "cell": {"a": 9.37, "c": 5.675}, "sites": [["K", "3d", 0.0318, 0.4574, 0], ["K", "3d", 0.2794, 0.2136, 0.4749], ["Zn", "1a", 0, 0, 0.0256], ["Zn", "1b", "1/3", "2/3", 0.5565], ["Zn", "1c", "2/3", "1/3", 0.6557], ["F", "1a", 0, 0, 0.6917], ["F", "1b", "1/3", "2/3", 0.2217], ["F", "3d", 0.0515, 0.2057, 0.1719], ["F", "3d", 0.194, 0.7379, 0.6981], ["F", "3d", 0.4721, 0.2665, 0.8546], ["F", "3d", 0.5344, 0.137, 0.4623]]}}, "notes_on_the_results": {"notes": ["The magnetic order is undecided, since the lowest states are too close to rank with confidence.", "The Zn ions lie on a symmetry axis and, by a rough count from the net moment, may have their d level partly filled. Uniform strains that split it led to no clearly lower state, but no run started from a Jahn–Teller distortion that alternates from ion to ion. So r²SCAN could have missed a gap that needs such a distortion, or an order of the orbitals or charges.", "The band gap is indirect, from a point near k = (0.67, −0.33, 0.01) to L. Both edges of the gap belong to the minority spin. The least direct gap within one spin lies at a point near k = (0.67, −0.33, 0.01). Here k is in the reciprocal axes of the conventional cell.", "In r²SCAN, a gap as narrow as this crystal's is often half the real one, or less."]}, "run_times": {"relaxation_and_ground_state": ["The learned potential PET-MAD, first guess at the structure, which DFT may not use (23 atoms): 11 s on 4 vCPUs (Intel Xeon).", "r²SCAN single point, 2 runs (23 atoms): 33 s (72 k-points, light settings) and 76 s (36 k-points, spin-polarised) on 4 vCPUs (Intel Xeon).", "r²SCAN single point, 10 runs (spin-polarised): from 18 s (23 atoms, 72 k-points, light settings) to 3.4 min (46 atoms, 135 k-points) on 16 vCPUs, summing to 11 min.", "r²SCAN relaxation (23 atoms, 112 k-points, spin-polarised, 7 steps): 1.9 min on 16 vCPUs (Intel Xeon).", "r²SCAN single point with band energies, 2 runs (23 atoms, 270 k-points, spin-polarised): 53 s (bands at 18 k-points) and 3.7 min (bands at 94 k-points) on 16 vCPUs.", "Together these used 4.9 vCPU-hours."]}}